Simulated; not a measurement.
{"formula": "YScGa6", "space_group": "P4/mmm", "property": "plasma frequency and Fermi velocity", "method": {"name": "r²SCAN", "program": "The DFT code and BoltzTraP2 26.3.1", "known_error": "In our tests on 28 metals, its plasma frequencies missed the measured ones by 13% in the median and were mostly too high, most of all in the magnets Fe and FeSn, at 1.7 and 2.6 times the measured."}, "notes": ["BoltzTraP2 interpolated the bands from 2295 irreducible k-points. The sums over the Fermi surface are at 300 K, without spin–orbit coupling. The plasma frequency is Drude's, unscreened. All electrons are taken to have one mean free path λ, which isn't calculated. Correlations that make electrons heavier are left out."], "values": {"plasma_frequency_eV": 6.69, "rms_fermi_velocity_1e5_m_per_s": 8.57, "resistivity_times_mean_free_path_1e-16_ohm_m2": 10.3, "lowest_plasma_frequency_eV": 6.66, "highest_plasma_frequency_eV": 6.77, "resistivity_times_mean_free_path_along_best_axis_1e-16_ohm_m2": 10.1, "resistivity_times_mean_free_path_along_worst_axis_1e-16_ohm_m2": 10.4}, "structure": {"cell": {"a": 4.166, "c": 8.305}, "sites": [["Y", "1a", 0, 0, 0], ["Sc", "1b", 0, 0, 0.5], ["Ga", "1c", 0.5, 0.5, 0], ["Ga", "1d", 0.5, 0.5, 0.5], ["Ga", "4i", 0, 0.5, 0.26]], "relaxed_in": "r²SCAN", "starting_structure": "a calculated one from the Alexandria database"}, "ground_state": {"method": "r²SCAN", "program": "dft", "energy_above_hull_meV_per_atom": 31, "magnetic_order": "none"}, "notes_on_the_results": {"notes": ["The plasma frequency is 6.66 eV in the ab plane and 6.77 along c, with a root mean square of 6.69. On their own k-mesh, these sums have 0.42 states per eV and atom at the Fermi level.", "The resistivity times λ is 10.4 × 10⁻¹⁶ Ω m² in the ab plane and 10.1 along c, with a harmonic mean of 10.3."]}, "run_times": {"this_property": ["r²SCAN single point with band energies, 2 runs (8 atoms, 294 k-points): 15 s (bands at 60 k-points) and 15 s (bands at 147 k-points) on 4 vCPUs (AMD EPYC).", "r²SCAN single point with band energies, 7 runs (8 atoms, 294 k-points): from 8 s (bands at 354 k-points) to 26 s (bands at 2,295 k-points) on 16 vCPUs (AMD EPYC), summing to 86 s.", "BoltzTraP2, band interpolation and Boltzmann transport, 5 runs (8 atoms): from 8 s (4 bands, 60 irreducible k-points) to 47 s (5 bands, 2,295 irreducible k-points) on 4 vCPUs (AMD EPYC), summing to 94 s.", "Together these used 31 vCPU-minutes."]}}